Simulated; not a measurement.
{"property": "adsorption energy", "adsorbate": "GaMe3", "adsorbate_name": "trimethylgallium", "adsorbate_formula": "C3H9Ga", "surface": "bare α-Al₂O₃(0001)", "series": ["Adsorption of compounds of Ga on bare α-Al₂O₃(0001), changing the ligands", "Adsorption of the compounds MMe3 on bare α-Al₂O₃(0001), changing the central atom M", "Adsorption of GaMe3 on bare oxides, changing the oxide", "Adsorption of GaMe3 on bare Al₂O₃, changing its form and face", "Adsorption of GaMe3 on α-Al₂O₃(0001), changing how the surface is ended"], "definition": "The energy of the slab with one adsorbate, less those of the relaxed clean slab and the free adsorbate, so that a negative one means binding. It has no zero-point, thermal or spin–orbit term.", "method": "Plane-wave PAW DFT, with a dipole correction and Gaussian smearing of 0.01 eV, extrapolated to none. r²SCAN+rVV10 relaxed the slabs at a cutoff of 570 eV with the Γ point. rev-vdW-DF2, RPBE-D3, HSE06-D3 and ωB97M-V are self-consistent single points on those structures, at 510 eV (570 for ωB97M-V). D3 is the dftd3 library's, with zero damping for RPBE and Becke–Johnson damping for HSE06. The free adsorbate is in a box, at Γ, relaxed from a conformer that the learned potential OrbMol chose. The DFT code's cutoffs are the middle of a smooth edge, and its single points have its search for lower electronic states. The slab's runs have no spin, and that with the adsorbate was tested for a magnetic state.", "slab": "The slab was cut from the bulk crystal, with 4 Al–O₃–Al layers, of which the lowest is held. Its back is bare and relaxed. Its cell has 56 Al and 84 O, and one adsorbate on one side, which is 0.73 per nm².", "search": "The learned potential PET-MAD with D3 and another learned potential proposed poses from 240 starts and 48 further moves. DFT took a few steps in 11 trials, and went on to relax 4. The search was for the whole molecule, and didn't look for its reactions, whose products may lie much lower. Starts were put in contact, so a barrier may lie between the gas and a structure here.", "known_errors": "Against 25 measured energies of small molecules on bare MgO, TiO₂ and ZnO, r²SCAN+rVV10 passed our check. It missed them by 0.12 eV on average (20% of their mean), always binding too strongly, and changes between like cases by 0.08 eV (23%). The other methods' errors in the energies were 9% in rev-vdW-DF2, 17% in RPBE-D3, 24% in HSE06-D3 and 19% in ωB97M-V. None of those adsorbates had Ga, so this case counts as unchecked. In 76 adsorptions of molecules on silicon and, less often, its oxide and nitride, mostly weak ones, the mean differences from our values corrected to CCSD(T) were 8% (0.05 eV) for r²SCAN+rVV10, 10% for rev-vdW-DF2, 12% for ωB97M-V, 15% for RPBE-D3 and 17% for HSE06-D3. In 70 random cases, two searches that were at least as thorough as this one differed by over 0.05 eV in five (by up to 1.2 eV, or about 50%), and in a sixth only one of them found a minimum with the molecule whole. So a lower structure is missed in a few per cent or more. In 25 cases, 1.3 to 2 times the area moved the energy by 0.02 eV on average (1%), and 0.19 at most. In 27 cases on nine crystalline faces, a slab half as thick again moved it by 0.01 eV on average (1%) and 0.08 at most, but on rutile TiO₂(110) the thickness moved it by up to 0.3 eV (12%).", "adsorption_energy_eV": {"r²SCAN+rVV10": -1.8, "rev-vdW-DF2": -1.49, "RPBE-D3": -1.41, "HSE06-D3": -1.85, "ωB97M-V": -1.76}, "agreement": "The 5 functionals agree on the sign. They span 0.44 eV, or 24% of r²SCAN+rVV10's value.", "lower_product_from_another_start": {"about": "So in r²SCAN+rVV10 the whole adsorbate is at best metastable. The barrier to this wasn't calculated and may be high, and other products may lie lower.", "binding": "It is split into CH3Ga (bonded to the surface's O) and 2 × CH3 (bonded to the surface's Al). Within the adsorbate 2 Ga–C bonds opened. Within the slab 2 Al–O bonds formed.", "energy_from_the_same_zero_eV": {"r²SCAN+rVV10": -3.02, "rev-vdW-DF2": -2.7, "RPBE-D3": -2.62, "HSE06-D3": -3.14, "ωB97M-V": -2.95}}, "log10_of_the_desorption_rate_per_s": {"about": "Only an estimate, which takes the binding energy for the barrier. Its prefactor of 1e16 per second is assumed, and could be off by two or three powers of ten. Each 0.1 eV of error in the energy is about another, and r²SCAN+rVV10 mostly binds too strongly, so the true rate is probably higher, and may lie outside the range. A reaction may come first.", "150 °C": {"r²SCAN+rVV10": -5, "range_over_the_functionals": [-6, -1]}, "300 °C": {"r²SCAN+rVV10": 0, "range_over_the_functionals": [0, 4]}}, "in_r²SCAN+rVV10": {"geometry": {"about": "A bond here is a distance within 0.4 Å of the sum of two covalent radii, or 0.3 Å with H.", "binding": "Its Ga is bonded to 1 O of the surface; 1 of its C is bonded to 1 Al of the surface.", "bonds_to_the_surface": {"adsorbate Ga (which had bonds to 3 C) to surface O (which had bonds to 3 Al)": {"ang": [2.0], "bond_index_ICOBI": [0.43]}, "adsorbate C (which had bonds to 1 Ga and 3 H) to surface Al (which had bonds to 3 O)": {"ang": [2.1], "bond_index_ICOBI": [0.41]}}, "height_of_its_lowest_Ga_over_the_outermost_Al_and_O_ang": 1.92, "its_most_changed_bonds_free_and_adsorbed_ang": {"Ga–C": [[1.96, 2.205], [1.96, 1.989], [1.96, 1.979]], "C–H": [[1.09, 1.112], [1.092, 1.105], [1.093, 1.1], [1.093, 1.087]]}, "angles_free_and_adsorbed_deg": {"at its bonded Ga": [[119.9, 120.0, 120.1], [105.0, 110.4, 113.5]]}, "largest_move_in_the_slab_but_for_H_ang": {"Al": 0.41}, "shortest_distance_to_its_periodic_images_ang": 7.71}, "parts_of_the_energy_eV": {"straining_the_slab": 0.83, "straining_the_adsorbate": 1.26, "joining_the_two_in_those_shapes": -3.89}, "rVV10's_term_within_the_whole_eV": -0.46, "bader_charges_e": {"net_on_the_adsorbate's_atoms": -0.08, "at_its_closest_bonds_before_and_after": {"adsorbate Ga (which had bonds to 3 C)": [1.31, 1.48], "surface O (which had bonds to 3 Al)": [-1.71, -1.64], "adsorbate C (which had bonds to 1 Ga and 3 H)": [-0.41, -0.73], "surface Al (which had bonds to 3 O)": [2.55, 2.56]}}, "dipole_of_the_free_adsorbate_debye": 0.0, "shift_of_the_vacuum_level_on_adsorption_eV": -0.41, "structure": {"about": "In Å, from the slab's nearest atom, with z along the outward normal.", "cell_ang": [[12.576, 0.0, 0.0], [-6.288, 10.891, 0.0], [0.0, 0.0, 28.0]], "adsorbate": ["Ga 0.62 0.35 1.87", "C 1.23 2.11 2.55", "H 2.23 2.29 2.13", "H 1.36 2.08 3.63", "H 0.53 2.90 2.30", "C -1.49 0.20 2.52", "H -1.07 0.50 3.48", "H -1.83 -0.83 2.61", "H -2.39 0.84 2.49", "C 1.67 -1.18 2.57", "H 1.26 -2.16 2.34", "H 2.76 -1.20 2.34", "H 1.70 -1.05 3.66"], "nearest_atoms_of_the_slab": ["O 0.00 0.00 0.00", "Al -1.65 0.51 0.45", "Al 2.87 -1.07 0.20", "Al 1.98 3.61 0.15", "O 0.70 2.55 -0.18", "O 1.59 -2.11 -0.16", "O 3.54 3.02 -0.10", "O 2.57 0.59 -0.10", "O -2.88 -0.54 -0.11", "O -1.87 2.12 -0.11", "O 4.44 -1.64 -0.08", "Al 1.09 1.04 -1.05", "O -0.93 4.56 -0.09", "O -0.96 -2.48 -0.09", "O -4.52 1.46 -0.08", "O 1.71 5.26 -0.08", "O 0.87 -4.75 -0.11", "Al -0.71 -4.15 -0.04", "Al 1.99 -3.65 -0.98", "Al 0.20 -1.58 -1.29", "Al -0.72 3.07 -1.26", "Al 3.78 1.53 -1.25", "O 3.50 -4.06 -0.09", "Al -2.49 -2.06 -0.96"]}}, "orbital_levels_from_the_vacuum_eV": {"about": "A thin slab's edges differ from a thick crystal's, and may be those of either face. An empty level within 1.2 eV of the vacuum is left out.", "r²SCAN+rVV10": {"clean_slab_over_the_whole_zone": {"highest_filled": -6.63, "lowest_empty": -1.29}, "free_adsorbate": {"highest_filled": -6.41}, "with_the_adsorbate_on_the_mesh": {"highest_filled": -6.19, "shares_of_those_on_the_adsorbate": [0.01]}}, "HSE06": {"clean_slab_over_the_whole_zone": {"highest_filled": -7.37}, "free_adsorbate": {"highest_filled": -7.02}, "with_the_adsorbate_on_the_mesh": {"highest_filled": -6.96, "shares_of_those_on_the_adsorbate": [0.07]}}}, "runs_below": "They are those on the slab with its adsorbate, and any that ran out of memory. The references' had like inputs, and are left out with their warnings. The first steps were stopped after six on purpose, which the DFT code can call a failure.", "run_times": ["relaxations with a learned potential, and not DFT (153 atoms): 54 s on one shared H100.", "search for poses with the learned potential PET-MAD-S 1.6.0 and D3 (153 atoms): 1,523 s on 16 vCPUs (Intel Xeon).", "r²SCAN+rVV10 first steps from several poses in the DFT code, 4 runs (153 atoms): 113 to 483 s each on 8 vCPUs (AMD EPYC, Intel Xeon).", "r²SCAN+rVV10 relaxation, 4 runs (153 atoms): 109 to 277 s each on 8 vCPUs (AMD EPYC).", "r²SCAN+rVV10 single point, 2 runs (153 atoms): 125 to 229 s each on 8 vCPUs (AMD EPYC).", "rev-vdW-DF2 and RPBE single points, 2 runs (153 atoms): 44 to 50 s each on 8 vCPUs (AMD EPYC).", "HSE06 single point, 2 runs (153 atoms): 13 to 24 s each on one H200.", "ωB97M-V single point, 2 runs (153 atoms): 19 to 27 s each on one H200."]}